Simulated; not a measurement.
{"formula": "CsFeH3CP2O10", "space_group": "P2_1/c", "property": "Bader charges", "method": {"name": "r²SCAN+U+rVV10 (U = 2.5 eV on Fe), with Bader's analysis of the density", "program": "our DFT code", "known_error": "In our tests on over 100 crystals, our DFT code's and VASP's mean charges of an element differed by 0.01 e in the median, and by about 0.3 e at most, in perchlorates, where our DFT code's match a calculation with all the electrons."}, "notes": ["Sites are numbered by element in the order of the structure's list, and are given only where an element's atoms differ by 0.05 e or more.", "A Bader charge is not an oxidation state: in a salt it's usually smaller, and in an alloy it also counts how the atoms share the space.", "Our own script averages the atoms' charges, and gives any maximum of the density on a bond between two like atoms of a non-metal or metalloid to those atoms.", "The remaining notes are on the crystal's structure and ground state.", "In our tests on oxides, the gap in r²SCAN with a U missed measured ones by 0.5 eV on average, and was about as often too wide as too narrow.", "r²SCAN+U+rVV10 can choose the wrong magnetic order, or give one to a crystal that really has none."], "structure": {"cell": {"a": 7.948, "b": 10.256, "c": 12.721, "beta": 117.86}, "sites": [["Cs", "4e", 0.1216, 0.1831, 0.1606], ["Fe", "4e", 0.4503, 0.7355, 0.9972], ["H", "4e", 0.0794, 0.7128, 0.1381], ["H", "4e", 0.1509, -0.0053, 0.6077], ["H", "4e", 0.477, 0.022, 0.706], ["C", "4e", 0.3911, 0.0095, 0.9705], ["P", "4e", 0.2066, 0.0219, 0.4551], ["P", "4e", 0.3618, 0.695, 0.7187], ["O", "4e", 0.0043, 0.0704, 0.3761], ["O", "4e", 0.1399, 0.6986, 0.6469], ["O", "4e", 0.222, 0.6227, 0.9317], ["O", "4e", 0.252, 0.0386, 0.5908], ["O", "4e", 0.2927, 0.5914, 0.4549], ["O", "4e", 0.3305, 0.1235, 0.9431], ["O", "4e", 0.3526, 0.1034, 0.4398], ["O", "4e", 0.3978, 0.5435, 0.7264], ["O", "4e", 0.441, 0.7449, 0.341], ["O", "4e", 0.4557, 0.7388, 0.1533]], "relaxed_in": "r²SCAN+U+rVV10 (U = 2.5 eV on Fe)", "starting_structure": "a measured one from the Crystallography Open Database"}, "values": {"mean_charges_e": {"Cs": 0.93, "Fe": 2.04, "H": 0.67, "C": 1.75, "P": 3.88, "O": -1.45}, "charges_of_unlike_sites_e": {"O1": -1.53, "O2": -1.48, "O3": -1.51, "O4": -1.48, "O5": -1.25, "O6": -1.24, "O7": -1.51, "O8": -1.46, "O9": -1.52, "O10": -1.52}, "mean_basin_volumes_Å3": {"Cs": 36.9, "Fe": 7.5, "H": 1.4, "C": 5.1, "P": 2.8, "O": 16.5}}, "ground_state": {"method": "r²SCAN+U+rVV10", "program": "our DFT code", "energy_above_hull_meV_per_atom": 13, "magnetic_order": "antiferromagnetic"}, "notes_on_the_results": {"notes": ["The basins leave out 2% of the cell, where the density is under 0.001 electrons per bohr³."]}, "run_times": {"this_property": ["Our DFT code, r²SCAN+U+rVV10 single point with Bader charges (72 atoms, 40 k-points, spin-polarised): 4.5 min on 16 vCPUs (AMD EPYC)."]}}